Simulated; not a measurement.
{"formula": "U2Nb3Ge4", "space_group": "Pnma", "property": "magnetic ground state among collinear orders", "method": {"name": "r²SCAN", "program": "dft", "known_error": "On compounds of Ce, Yb and the actinides in our tests, it told rightly whether a magnet has a net moment or is an antiferromagnet in 29 of 41, and gave moments to 30 of 43 that have no magnetic order. Its competing phases and elements may have used any of our builds. Put on one zero, their energies agreed within 0.13 meV per atom in nine of ten, but about one magnetic run in fifty ended in another state."}, "notes": ["The moments are spins alone, and a site's is that within a sphere whose radius is about 0.4 of its atom's shortest bond.", "The values with spin–orbit coupling rest on a further run, with no atom moved and the spins started along c. All the others leave it out. A small change in an actinide's spin doesn't show that the coupling matters little.", "A partly filled 5f shell has several states in r²SCAN, and a calculation can end in one that is up to 0.1 eV per atom above the lowest, with another gap and another ranking of the magnetic orders. In our tests, r²SCAN's volumes for metals with moments on uranium ran from 4% too small to 7% too large.", "The moments on uranium are the spins alone, without the orbital moment, which opposes the spin and is usually as large or larger. The real moments on uranium, and their order, may be quite different, and in many such metals they vanish.", "DFT can miss strong correlation in the 5f bands of uranium, so the real states at the Fermi level may be quite different.", "r²SCAN can give a metal moments that are too large, or that the real one lacks, and can choose the wrong order."], "caution": "Some of these results are doubtful; see the notes after them.", "structure": {"cell": {"a": 7.032, "b": 13.566, "c": 7.222}, "sites": [["U", "8d", 0.0045, 0.0926, 0.1678], ["Nb", "4c", 0.1668, 0.25, 0.5064], ["Nb", "8d", 0.1615, 0.6253, 0.3282], ["Ge", "4c", 0.0411, 0.25, 0.8712], ["Ge", "4c", 0.3051, 0.25, 0.134], ["Ge", "8d", 0.1688, 0.0441, 0.5398]], "relaxed_in": "r²SCAN", "starting_structure": "a calculated one from the Materials Project"}, "values": {"magnetic_order": "antiferromagnetic", "kind_of_order_is_decided_in_this_method": true, "net_moment_μB_per_formula_unit": 0.0, "site_moments_μB": {"U": [2.21, -2.21]}, "with_spin_orbit": {"sizes_of_spin_moments_μB": {"U": 2.02}}, "without_it_on_the_same_k_points": {"sizes_of_spin_moments_μB": {"U": 2.21}}, "list_of_orders": [{"order": "the ground state's order (spins opposed in none of the U–U pairs at 3.51 Å, none at 3.70 Å and all at 4.28 Å)", "energy_meV_per_magnetic_atom": -6.6}, {"order": "parallel spins", "energy_meV_per_magnetic_atom": 0}, {"order": "spins opposed in 1/4 of the U–U pairs at 3.51 Å, 1/4 at 3.70 Å and 3/4 at 4.28 Å", "energy_meV_per_magnetic_atom": 16.6}, {"order": "spins opposed in none of the U–U pairs at 3.51 Å, half at 3.70 Å and all at 4.28 Å", "energy_meV_per_magnetic_atom": 16.9}, {"order": "spins opposed in all of the U–U pairs at 3.51 Å, none at 3.70 Å and all at 4.28 Å", "energy_meV_per_magnetic_atom": 42}]}, "ground_state": {"method": "r²SCAN", "program": "dft", "energy_above_hull_meV_per_atom": 0}, "notes_on_the_results": {"notes": ["By their coarse meshes of k-points, the list's energies can be several meV off.", "Spins are parallel out to 3.71 Å, and opposed in all of the U–U pairs at 4.27 Å and in none at 5.42 Å. The spins form (010) layers 2.5 to 4.3 Å apart, two up and two down.", "This is the lowest state found from 35 collinear starts. The list's distances and energies, per U, are from rougher runs with fewer k-points, on the structure relaxed from parallel spins. With the two compared states relaxed and with the full k-points, this state lies 8.4 meV per U below parallel spins. The list leaves out further states, from +20 up."]}}